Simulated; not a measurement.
{"formula": "Mn7C3", "space_group": "Pnma", "property": "optical response and colour of a metal", "method": {"name": "r²SCAN", "program": "dft", "known_error": "In our tests on 21 metals, its reflectance near 633 nm missed the measured one by 4 percentage points in the median, but by 19 to 28 in copper, TiN and AuAl₂, and in an earlier test by 38 in VN."}, "notes": ["The spectrum is that of independent particles, without local fields or spin–orbit coupling. The free electrons' damping isn't calculated, but taken as 0.1 eV. The transitions between bands are smeared by 0.1 eV, and their lifetimes, which would smooth peaks and dips, are left out.", "A reflectance is a flat surface's at normal incidence, and the colour is that of its mirror reflection in daylight. They and ε are means over polarisations. The film is free-standing and has that mean ε, and the sunlight is AM1.5G. The sphere is far smaller than the wavelength, and a value for a range is a mean over photon energy.", "These are the figures of the magnetic order that is given, and can change much with that order. The plasma energy and colour can be far off if the moments are false.", "The lowest plasmon is taken as the first energy at which ε₁ rises through zero with an ε₂ under 2, or under 5 if that zero is sharp. The strongest peak of energy loss can lie far higher. Over 8 eV ε₁ often grazes zero, so the plasmon can be many eV wide, and another zero could have counted. Its energy hasn't been tested against measurement.", "The remaining notes are on the crystal's structure and ground state.", "r²SCAN can give a metal moments that are too large, or that the real one lacks, and can choose the wrong order.", "r²SCAN's large moments on Mn made several metals' volumes over 5% too large in our tests."], "caution": "The crystal's structure or ground state is in some doubt; see the notes after the results.", "structure": {"cell": {"a": 4.76, "b": 7.096, "c": 12.116}, "sites": [["Mn", "4c", 0.0843, 0.25, 0.1271], ["Mn", "4c", 0.2825, 0.25, 0.6943], ["Mn", "4c", 0.2703, 0.25, 0.9117], ["Mn", "8d", 0.0659, 0.0643, 0.307], ["Mn", "8d", 0.2505, 0.564, 0.0155], ["C", "4c", 0.468, 0.25, 0.0623], ["C", "8d", 0.0475, 0.0262, 0.86]], "relaxed_in": "r²SCAN", "starting_structure": "a measured one from the Crystallography Open Database"}, "values": {"unscreened_plasma_energy_of_free_electrons_eV": 1.48, "least_unscreened_plasma_energy_over_polarisations_eV": 1.12, "polarisation_of_plasmon_and_onset": "along b", "lowest_plasmon_eV": 22.94, "interband_onset_eV": null, "reflectance_percent": {"450 nm": 50, "550 nm": 51, "633 nm": 51, "650 nm": 51}, "permittivity_at_633_nm": {"ε1": 6.1, "ε2": 21}, "interband_ε2": {"0.5 eV": 56, "0.75 eV": 41, "1 eV": 32, "1.25 eV": 27, "1.5 eV": 24, "2 eV": 21, "3 eV": 16, "5 eV": 9.0}, "colour_CIELAB": {"L*": 77, "a*": -1, "b*": 1, "C*": 1}, "sunlight_absorbed_by_an_opaque_piece_percent": 46, "daylight_through_a_10_nm_film_percent": 21, "width_of_hyperbolic_range_eV": 0.0, "absorption_of_a_small_sphere_in_water_um2_per_um3": {"400 to 700 nm": 12, "700 to 1350 nm": 4.7}, "mean_interband_ε2_from_800_to_2500_nm": 34}, "ground_state": {"method": "r²SCAN", "program": "dft", "energy_above_hull_meV_per_atom": 86, "magnetic_order": "antiferromagnetic"}, "notes_on_the_results": {"notes": ["The free electrons' plasma energy is 1.48 eV (1.4 along a, 1.8 along b and 1.1 along c). The plasmon is given for light polarised along b, where the crystal conducts best. That polarisation's ε₁ first rises through zero at 0.20 eV, but with an ε₂ of 197 that is too damped to count as a plasmon. The lowest zero that is sharp, or has little loss, is the plasmon at 22.94 eV.", "For light polarised along b, the ε₂ of the transitions between bands is already over 1 at 0.3 eV, the lowest energy that is looked at, so no onset is given. A clear window, in which it stays under 1 just above the plasmon, is looked for only where the plasmon lies under 5 eV.", "At 633 nm, depending on the polarisation, it reflects 50% along a, 51% along b and 53% along c, a contrast of 3 points.", "The absorption of a small sphere of it in water has no strong, clear peak between 0.5 and 5 eV, but rises to 52 μm² per μm³ by 5 eV. The sphere's plasmon needs ε₁ near −3.5 and a small ε₂.", "From 3.17 eV to 4.22 eV, ε₁ is negative for one polarisation and positive for another, and that is the widest of several such stretches. But to count as hyperbolic it has to be larger in size than ε₂ in both, and no such range is 0.05 eV wide. Within that stretch it comes nearest at 3.68 eV, where ε is 1.8 + 13i along a, −1.6 + 12i along b and −0.83 + 13i along c.", "The remaining notes are on the crystal's structure and ground state.", "Its volume ends 8% larger than in the measured structure from which it began, which is beyond the usual error."]}, "run_times": {"this_property": ["r²SCAN single point with independent-particle optics (40 atoms, 210 k-points, 277 empty bands, spin-polarised): 10 h on 16 vCPUs (AMD EPYC)."]}}